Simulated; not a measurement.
{"formula": "PtGaF6", "space_group": "P-1", "property": "band gap", "method": {"name": "HSE06, without phonons or spin–orbit coupling", "program": "dft", "known_error": "In our one test on a magnet of a 4d or 5d metal HSE06's gap was about 2 eV wider than the measured one, and in 44 magnetic insulators of 3d metals it missed by 0.7 eV on average."}, "notes": ["Whether the gap is direct is judged in the zone of the magnetic cell, which is twice as large as the crystal's primitive cell and folds its bands.", "Excitations within a partly filled d shell can absorb light far below this gap.", "Spin–orbit coupling, which is left out, may change this gap.", "The remaining notes are on the crystal's structure and ground state.", "The magnetic orders were compared without spin–orbit coupling, which is strong on Pt, and can change which is lowest.", "r²SCAN can choose the wrong magnetic order, or give one to a crystal that really has none."], "values": {"band_gap_eV": 3.16, "gap_type": "direct", "least_direct_gap_eV": 3.16, "band_gap_with_spin_orbit_eV": null, "sizes_of_the_largest_moments_within_atomic_spheres_μB": {"Pt": 0.57}}, "structure": {"cell": {"a": 4.914, "b": 4.977, "c": 5.329, "alpha": 63.29, "beta": 89.6, "gamma": 61.48}, "sites": [["Pt", "1a", 0, 0, 0], ["Ga", "1f", 0.5, 0, 0.5], ["F", "2i", 0.1113, 0.1487, 0.2511], ["F", "2i", 0.2488, 0.1578, 0.7414], ["F", "2i", 0.4323, 0.4422, 0.2762]], "relaxed_in": "r²SCAN", "starting_structure": "a calculated one from the Alexandria database"}, "ground_state": {"method": "r²SCAN", "program": "dft", "energy_above_hull_meV_per_atom": 54, "band_gap_eV": 1.66, "band_gap_with_spin_orbit_eV": 1.54, "magnetic_order": "antiferromagnetic"}, "notes_on_the_results": {"notes": ["HSE06 with spin–orbit coupling isn't set up here for magnets. The change that the coupling makes in r²SCAN would leave a gap of 3.04 eV, but what it does to this partly filled shell there needn't hold in HSE06."]}, "run_times": {"this_property": ["HSE06 single point with band energies (16 atoms, 48 k-points, bands at 6 k-points, spin-polarised): 40 s on 16 vCPUs (AMD EPYC)."]}}